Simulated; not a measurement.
{"conductor": "Au (fcc)", "boundary": "Σ3 (22-1)/(001)[1-10] asymmetric tilt boundary", "disorientation_deg": 60.0, "series": ["The resistance of grain boundaries in Au (fcc): the misorientation of the (111) twin, on other planes through [1-10]", "The resistance of the Σ3 (22-1)/(001)[1-10] asymmetric tilt boundary in cubic conductors"], "method": "Landauer transmission at zero bias between two semi-infinite perfect crystals, from plane-wave PAW DFT in our DFT code, in r²SCAN, PBEsol, LAK (the meta-GGA of Lebeda, Aschebrock and Kümmel) and PBEsol+SOC (with spin–orbit coupling), all on one structure. The junction's potential comes from a slab of 71 atoms, with about 15 Å or more of each crystal, k-points that span 38 Å or more, a Gaussian smearing of 0.1 eV and no search for lower electronic states. Each crystal's potential comes from a bulk run of its own. The plane waves fade out smoothly around 420 eV in r²SCAN, 330 eV in PBEsol, 570 eV in LAK and 330 eV in PBEsol+SOC. The conductance per area, G, is averaged over the electrons' energies at 300 K, with the atoms at rest, and is summed over 470 inequivalent k-points in r²SCAN, which the program refined. With G₁ and G₂ the perfect crystals' ballistic conductances, the specific resistance is 1/G − (1/G₁ + 1/G₂)/2, a formula that takes the arriving electrons' directions to be randomised. 1 fΩ m² is 10⁻¹⁵ Ω m². In r²SCAN, PBEsol, LAK and PBEsol+SOC we left out the program's second self-consistent run, at 300 K and on refined k-points.", "structure_found_by": "The clean boundary is flat, ordered and at 0 K. 1,377 trials on interatomic potentials, ranked by the learned potential PET-MAD, proposed its forms. r²SCAN relaxed the best in a periodic bicrystal, whose boundaries are about 15 Å apart, and this is the lowest that ended soundly, or the simplest that ties with it. It was then set between two perfect crystals at r²SCAN's lattice, which were held at the offset of that bicrystal's grains, and r²SCAN relaxed the 19 Å between them again, in a slab with about 7 Å or more of each.", "tests": "On 15 ordered grain boundaries in 11 conductors, 25 Å of each crystal in the slab changed the resistance by at most 0.5%. Relaxing a region about 10 Å thicker around each of those boundaries changed its resistance by at most 2%. As a second code, SIESTA with TBtrans repeated 200 of our smaller ordered boundaries in PBEsol, on the same structures and by the same formula. Of those, 95 had a guest, and 183 were drawn at random. It gave no result on 2 more. Our DFT code's whole resistance differed from SIESTA's by a median 1.3%, and by at most 20%.", "lab_check": "This method missed its lab check. As a share of what measured polycrystals show for each boundary crossed, which is itself uncertain by up to twofold, the median resistance of clean coincidence boundaries was about 90% in Al, 20% in Cu and 20% in Ni. Against less certain measurements it was about 50% in Au and 80% in Mo. Aluminium's coherent twin resisted 9 times as much as in its one measurement, in each of two programs. Earlier studies by this method missed too, as real boundaries in bulk metals resisted more than the calculated ones.", "results": {"r²SCAN": {"specific_resistance_fOhm_m2": 0.199, "conductance_per_fOhm_m2": 0.7418, "perfect_crystal's_ballistic_conductance_per_fOhm_m2": {"lower grain": 0.873, "upper grain": 0.868}, "percent_of_channels_reflected": {"lower grain": 15.0, "upper grain": 14.5}, "percent_that_must_reflect_for_want_of_a_channel_at_the_same_wavevector_of_this_cell": {"lower grain": 5.0, "upper grain": 5.0}, "program's_estimate_of_the_k_sum's_error_in_the_conductance_percent": 0.5}, "PBEsol": {"specific_resistance_fOhm_m2": 0.208, "conductance_per_fOhm_m2": 0.7353, "perfect_crystal's_ballistic_conductance_per_fOhm_m2": {"lower grain": 0.871, "upper grain": 0.865}, "percent_of_channels_reflected": {"lower grain": 15.6, "upper grain": 15.0}, "percent_that_must_reflect_for_want_of_a_channel_at_the_same_wavevector_of_this_cell": {"lower grain": 5.0, "upper grain": 5.0}, "program's_estimate_of_the_k_sum's_error_in_the_conductance_percent": 0.5}, "LAK": {"specific_resistance_fOhm_m2": 0.188, "conductance_per_fOhm_m2": 0.7501, "perfect_crystal's_ballistic_conductance_per_fOhm_m2": {"lower grain": 0.876, "upper grain": 0.87}, "percent_of_channels_reflected": {"lower grain": 14.4, "upper grain": 13.8}, "percent_that_must_reflect_for_want_of_a_channel_at_the_same_wavevector_of_this_cell": {"lower grain": 5.0, "upper grain": 4.0}, "program's_estimate_of_the_k_sum's_error_in_the_conductance_percent": 0.4}, "PBEsol+SOC": {"specific_resistance_fOhm_m2": 0.224, "conductance_per_fOhm_m2": 0.7254, "perfect_crystal's_ballistic_conductance_per_fOhm_m2": {"lower grain": 0.867, "upper grain": 0.864}, "percent_of_channels_reflected": {"lower grain": 16.4, "upper grain": 16.1}, "percent_that_must_reflect_for_want_of_a_channel_at_the_same_wavevector_of_this_cell": {"lower grain": 5.0, "upper grain": 5.0}, "program's_estimate_of_the_k_sum's_error_in_the_conductance_percent": 0.5}}, "range_across_methods_as_percent_of_their_mean": 17.4, "resistivity_that_one_such_boundary_across_a_line_every_10_nm_would_add_uOhm_cm": {"r²SCAN": 1.99, "PBEsol": 2.08, "LAK": 1.88, "PBEsol+SOC": 2.24}, "copper_calculated_likewise": {"boundary": "Σ3 (22-1)/(001)[1-10] asymmetric tilt boundary", "specific_resistance_fOhm_m2": {"r²SCAN": 0.126, "PBEsol": 0.126, "LAK": 0.128}, "this_boundary's_over_that": {"r²SCAN": 1.6, "PBEsol": 1.7, "LAK": 1.5}}, "the_boundary": {"about": "In r²SCAN, for the clean boundary in the periodic bicrystal. A bond joins atoms within 3.52 Å. An atom is disturbed if its neighbours lie, as a root mean square, over a tenth of the shortest bond from their places in either grain.", "lattice_constants_A": [4.124, 4.124, 4.124], "energy_J_m2": 0.263, "excess_volume_A3_per_A2": 0.23, "repeat's_area_A2": 25.5, "the_boundary's_plane_is": "no mirror or glide plane", "disturbed_atoms_per_nm2": 27.4, "net_bonds_missing_per_nm2": 15.7, "shortest_distances_A": {"bicrystal": {"Au–Au": 2.8}, "bulk": {"Au–Au": 2.92}}}, "its_electrons": {"method": "r²SCAN", "percent_reflected_at_0.15_eV_below_the_Fermi_level_at_it_and_0.15_eV_above": [14, 15, 16], "least_and_most_Bader_charge_e": {"between_the_crystals": {"Au": [-0.02, 0.01]}, "in_the_lower_crystal": {"Au": 0.0}}}, "structure": {"repeat_in_the_plane_A": [[2.9164, 0.0, 0.0], [0.0, 8.7493, 0.0]], "lower_crystal": {"fills_the_heights_below_A": 3.843, "vectors_A": [[-2.9164, 0.0, 0.0], [0.0, -8.7493, 0.0], [1.4582, -2.4304, 0.6874]], "atoms_A": [["Au", 0.729, 5.59, 6.249]]}, "atoms_between_A": [["Au", 2.187, 4.132, 4.183], ["Au", 0.729, 1.699, 4.861], ["Au", 2.187, 8.014, 5.555], ["Au", 0.729, 5.59, 6.244], ["Au", 2.187, 3.155, 6.921], ["Au", 0.729, 0.717, 7.604], ["Au", 2.187, 7.045, 8.314], ["Au", 0.729, 4.619, 8.977], ["Au", 2.187, 2.153, 9.651], ["Au", 0.729, 8.473, 10.383], ["Au", 2.187, 6.119, 11.077], ["Au", 0.729, 3.624, 11.645], ["Au", 2.187, 1.066, 12.421], ["Au", 0.729, 7.594, 13.462], ["Au", 2.187, 5.128, 13.692], ["Au", 0.729, 2.598, 14.271], ["Au", 2.187, 6.9, 15.916], ["Au", 2.187, 0.959, 16.059], ["Au", 2.187, 3.984, 16.257], ["Au", 0.729, 8.318, 18.09], ["Au", 0.729, 5.486, 18.145], ["Au", 0.729, 2.464, 18.213], ["Au", 2.187, 3.98, 20.216], ["Au", 2.187, 6.894, 20.21], ["Au", 2.187, 1.023, 20.227], ["Au", 0.729, 2.51, 22.279], ["Au", 0.729, 5.424, 22.28], ["Au", 0.729, 8.337, 22.29]], "upper_crystal": {"fills_the_heights_above_A": 23.317, "vectors_A": [[2.9164, 0.0, 0.0], [0.0, 2.9164, 0.0], [-1.4582, -1.4582, 2.0622]], "atoms_A": [["Au", 0.729, 11.256, 22.286]]}}, "run_times": ["r²SCAN relaxation between two leads, in our DFT code (47 atoms): 78 s on 16 vCPUs (AMD EPYC 9755).", "r²SCAN transmission in our DFT code (71 atoms): 1,097 s on 16 vCPUs (AMD EPYC 9755).", "PBEsol transmission in our DFT code (71 atoms): 479 s on 16 vCPUs (Intel Xeon 6975P-C).", "LAK transmission in our DFT code (71 atoms): 1,748 s on 16 vCPUs (AMD EPYC 9755).", "PBEsol+SOC transmission in our DFT code (71 atoms): 139 s on one H100."]}